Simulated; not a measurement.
{"formula": "Cs2MgNp2Se6", "space_group": "C2/m", "property": "relaxed structure and formation energy", "method": {"name": "r²SCAN+rVV10", "program": "dft", "known_error": "On compounds of Pa to Cm in our tests, with or without rVV10, it missed over 50 measured formation enthalpies by 0.07 to 0.08 eV per atom and 147 volumes by 2.2% on average."}, "notes": ["A learned potential took the relaxation's first steps, and DFT finished it. No distortion of lower symmetry was looked for, except any that an order of spins or orbitals brings, so the crystal may be unstable against one.", "The hull is built from a list of measured and predicted phases of these elements, in the same method. Most of those were relaxed by a learned potential and then loosely by DFT, which in a few left the potential's cell as it was.", "In our tests the cohesive energies of Th to Cm missed by up to 1 eV per atom.", "A label such as Se1 counts that element's sites, in the structure's order.", "The formation energy is relative to bcc Cs, hcp Mg, α-Np and trigonal Se.", "Our list of phases has no other structure of this formula, so none was compared.", "A partly filled 5f shell has several states in r²SCAN, and a calculation can end in one that is up to 0.1 eV per atom above the lowest, with another gap and another ranking of the magnetic orders.", "The moments on neptunium are the spins alone, without the orbital moment, which opposes the spin and is usually as large or larger. The real moments on neptunium, and their order, may be quite different, or they may vanish.", "Neptunium has no stable isotope, so this crystal is radioactive.", "r²SCAN+rVV10 can choose the wrong magnetic order, or give one to a crystal that really has none."], "structure": {"cell": {"a": 7.129, "b": 12.297, "c": 8.79, "beta": 105.46}, "sites": [["Cs", "4g", 0, 0.1657, 0], ["Mg", "2c", 0, 0, 0.5], ["Np", "4h", 0, 0.3332, 0.5], ["Se", "4i", 0.2717, 0, 0.3194], ["Se", "8j", 0.226, 0.1653, 0.6813]], "relaxed_in": "r²SCAN+rVV10", "before_relaxation": {"source": "a calculated one from the Alexandria database", "space_group": "C2/m", "cell": {"a": 7.155, "b": 12.389, "c": 8.875, "beta": 105.26}, "sites": [["Cs", "4g", 0, 0.1649, 0], ["Mg", "2c", 0, 0, 0.5], ["Np", "4h", 0, 0.3334, 0.5], ["Se", "4i", 0.2748, 0, 0.3223], ["Se", "8j", 0.2257, 0.167, 0.6785]]}}, "values": {"formation_energy_eV_per_atom": -1.59, "energy_above_hull_meV_per_atom": 24, "cohesive_energy_eV_per_atom": 4.26, "band_gap_eV": 1.22, "gap_is_direct": false, "least_direct_gap_eV": 1.25, "density_g_per_cm3": 5.54, "volume_Å3_per_atom": 33.76, "magnetic_order": "antiferromagnetic", "kind_of_order_is_decided_in_this_method": true, "net_moment_μB_per_formula_unit": 0.0, "dimensions_of_bonding": 3, "is_polar": false, "nearest_neighbours_Å": {"Mg–Se": 2.81, "Np–Se": 2.83, "Cs–Se": 3.58}, "neighbours": {"Cs": "6 Se (2 at 3.58, 2 at 3.59 and 2 at 3.61 Å)", "Mg": "6 Se at 2.81 Å [MgSe₆ octahedron, angles 87 to 93°]", "Np": "6 Se at 2.83 Å [NpSe₆ octahedron, angles 86 to 94°]", "Se1": "1 Mg at 2.81 Å, 2 Np at 2.83 Å and 2 Cs at 3.59 Å", "Se2": "1 Mg at 2.81 Å, 2 Np at 2.83 Å and 2 Cs at 3.58 and 3.61 Å"}, "lowest_mixture_of_other_formulas": [{"formula": "CsNp2Se5", "space_group": "Cmcm", "share_of_atoms": 0.485, "formation_energy_eV_per_atom": -1.565, "structure_is_by_analogy": true}, {"formula": "Cs2Mg3Se4", "space_group": "Ibam", "share_of_atoms": 0.273, "formation_energy_eV_per_atom": -1.533, "structure_is_by_analogy": true}, {"formula": "CsNpSe2", "space_group": "P6_3/mmc", "share_of_atoms": 0.242, "formation_energy_eV_per_atom": -1.803, "structure_is_from": "Alexandria"}], "energy_above_that_mixture_meV_per_atom": 24}, "notes_on_the_results": {"notes": ["Through its 6 Se, Mg shares edges with 6 Np. Through its 6 Se, Np shares edges with 3 Mg and 3 Np. That count leaves out Cs.", "The relaxed crystal is itself among the listed phases, one from Alexandria.", "Its gap is called direct or indirect in the zone of the magnetic cell, which is twice as large as the crystal's primitive cell and folds its bands. r²SCAN puts the filled 5f levels of neptunium too high and the empty ones too low, so the real gap may be much wider than r²SCAN's.", "Its bands and formation energy have no values with spin–orbit coupling, since the further runs for that didn't find the crystal's gap again, even without the coupling. In r²SCAN+rVV10 their gaps are 1.04 eV with it and none without it, on their own k-mesh."]}, "run_times": {"relaxation_and_ground_state": ["The learned potential PET-OMat, first guess at the structure, which DFT may not use (11 atoms): 10 s on 4 vCPUs (AMD EPYC).", "r²SCAN+rVV10 single point (11 atoms, 30 k-points, spin-polarised): 4.5 min on 4 vCPUs (Intel Xeon).", "r²SCAN+rVV10 single point, 18 runs (spin-polarised): from 28 s (11 atoms, 100 k-points, light settings) to 12 min (22 atoms, 48 k-points, light settings) on 16 vCPUs (Intel Xeon), summing to 51 min.", "r²SCAN+rVV10 single point, 2 runs (22 atoms, spin-polarised): 11 min (64 k-points) and 25 min (140 k-points) on 32 vCPUs (Intel Xeon).", "r²SCAN+rVV10 relaxation, 3 runs (spin-polarised): from 4.7 min (11 atoms, 96 k-points, 6 steps) to 13 min (22 atoms, 64 k-points, 2 steps) on 16 vCPUs (Intel Xeon), summing to 24 min.", "r²SCAN+rVV10 relaxation (22 atoms, 18 k-points, spin-polarised, 4 steps): 14 min on 32 vCPUs (Intel Xeon).", "r²SCAN+rVV10 single point with band energies, 4 runs (22 atoms, 140 k-points, spin-polarised): from 7.4 min to 16 min (both of those: bands at 90 k-points) on 32 vCPUs (Intel Xeon), summing to 51 min.", "r²SCAN+rVV10 single point with band energies (22 atoms, 12 k-points, bands at 15 k-points, spin-polarised): 2.4 min on 16 vCPUs (Intel Xeon).", "r²SCAN+rVV10+SOC single point with band energies (22 atoms, 12 k-points, bands at 15 k-points): 20 min on 16 vCPUs (AMD EPYC).", "Together these used 81 vCPU-hours."]}}